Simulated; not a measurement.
{"formula": "PbO", "space_group": "Pbcm", "property": "pair of antisites", "of": {"defect": "O and Pb on each other's sites", "ends_as": "another defect, in which an exchanged atom lies far from the site that it was given", "charge": 0}, "method": {"name": "r²SCAN+rVV10 supercell, relaxed in a fixed cell", "program": "dft", "known_error": "It wasn't checked against measurement; in seven tests a larger cell changed it by up to 0.34 eV, and may change it by more where the two atoms aren't neighbours or leave their sites."}, "notes": ["Two nearby atoms of unlike elements, from among O and Pb, were exchanged in a supercell of 64 atoms that repeats every 11.1 Å, and all atoms were relaxed in the fixed cell.", "Only the neutral defect was calculated, though in a crystal with a gap a charged one may cost less.", "The values leave out spin–orbit coupling.", "The remaining notes are on the crystal's structure and ground state.", "The crystal's relaxation began in space group Pca2_1 with 8 atoms in the primitive cell, and ended within 0.03 Å of the higher symmetry of space group Pbcm.", "The gap in r²SCAN+rVV10 is typically 20 to 30% too narrow, by our tests.", "With spin–orbit coupling a gap in r²SCAN+rVV10 is usually too narrow, so it needn't be nearer the real one than the gap without."], "caution": "Some of these results are doubtful; see the notes after them.", "structure": {"cell": {"a": 5.93, "b": 5.508, "c": 4.706}, "sites": [["Pb", "4d", 0.2298, 0.0109, 0.25], ["O", "4d", 0.1329, 0.407, 0.25]], "relaxed_in": "r²SCAN+rVV10", "starting_structure": "a calculated one from the Materials Project"}, "values": {"energy_to_exchange_two_nearby_atoms_eV": 8.08}, "ground_state": {"method": "r²SCAN+rVV10", "program": "dft", "energy_above_hull_meV_per_atom": 0, "magnetic_order": "none"}, "notes_on_the_results": {"notes": ["The cheapest pair that stays exchanged is O–Pb (3.38 Å), whose exchange takes 8.08 eV.", "The exchanged O ends 1.5 Å from the site that it was given, so the energy is that of what the swap turns into, and not of a plain pair of antisites. The distances that shorten by 0.4 Å or more, to under 3.6 Å, are 1 Pb–Pb from 3.98 to 3.10 Å, 1 O–Pb from 3.38 to 2.26 Å, 1 O–Pb from 3.01 to 2.29 Å, 1 O–O from 2.23 to 1.46 Å, 1 Pb–Pb from 4.23 to 3.27 Å, 1 Pb–Pb from 3.93 to 3.29 Å and 9 more, which may include new bonds. Besides, 3 Pb and 1 O move by 0.6 to 1.5 Å.", "The crystal's gap in r²SCAN+rVV10 is 2.43 eV, and the swap leaves 2.0 electrons in it, about 1.1 eV above the valence band. Further filled levels lie up to about 0.3 eV above the valence band.", "A learned potential (PET-OMat) finds that O–Pb (3.38 Å) goes back, so DFT started that pair from the undistorted crystal. O–Pb (2.23 Å), O–Pb (2.26 Å), O–Pb (2.46 Å) and O–Pb (3.82 Å) don't count, since on relaxing one of the two atoms goes back to its own site. The relaxation kept any symmetry that the pair has, which may be all that stops its atoms from going back."]}, "run_times": {"this_property": ["The learned potential PET-OMat, relaxations of a supercell with an antisite pair, 2 runs (64 atoms): 64 s (3 defect positions) and 78 s (2 defect positions) on 16 vCPUs (AMD EPYC).", "r²SCAN+rVV10 relaxation in a fixed cell, 6 runs (64 atoms, 4 k-points): from 29 s (5 steps) to 2.7 min (36 steps) on 16 vCPUs (AMD EPYC), summing to 8.6 min.", "r²SCAN+rVV10 single point, 11 runs (64 atoms): from 25 s (4 k-points, spin-polarised) to 54 s (16 k-points) on 16 vCPUs (AMD EPYC), summing to 6.4 min.", "r²SCAN+rVV10 single point, 2 runs (8 atoms): 9 s (32 k-points) and 13 s (128 k-points) on 4 vCPUs (AMD EPYC).", "Together these used 4.7 vCPU-hours.", "Its runs, timed or not, include those on the perfect crystal."]}}